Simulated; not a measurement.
{"step": "CHCHC* → CHC* + CH*", "face": "CsCl-type RuSi(110)", "about": "Part of a network of reactions for the thermal atomic layer deposition of RuSi on itself. The slab was cut from the crystal at rev-vdW-DF2's lattice (a = 2.931 Å), and is 6.3 Å thick, with its lowest 50% of atoms held and Ru and Si outermost. In rev-vdW-DF2 it had the lowest surface energy of 8 endings of 5 low-index faces that aren't polar, each in its smallest cell, at chemical potentials midway between those of the film's equilibria with its two neighbouring solids. In rev-vdW-DF2's tests of this slab with Cl, CO and an adatom, a finer k-mesh than the energies' moved an energy of adsorption by up to 0.03 eV (1.5%), a wider cell (where the site was the same) by 0.02 eV (1.1%), and more held layers by 0.04 eV (2.2%), where the percentages are of those energies' mean size. The film is taken to be this form of the crystal, though it may grow in another, or be amorphous.", "method": "Plane-wave PAW DFT in our DFT code. rev-vdW-DF2 made the structures and vibrations, from starts that learned potentials proposed, and r²SCAN+rVV10, optB88-vdW and RPBE are single points on those structures. optB88-vdW is close kin to rev-vdW-DF2, so their agreement shows little, and RPBE has no dispersion, so it binds large fragments too weakly. A star marks what is adsorbed. Each fragment is alone in its cell on a clean face, where a film that grows is crowded and rough. Energies are electronic, with no zero-point energy unless they say so. The slab is Ru32Si32, with its lowest 32 atoms held, in a cell of 0.97 nm² by 22.5 Å, with a dipole correction. Its k-mesh is 2×2 shifted for structures and 3×3 for energies, which are extrapolated from a Gaussian smearing of 0.2 eV. Each energy had a search for lower electronic states. rev-vdW-DF2's also tested for a magnet, and the other methods have spin only where it found one. Wavenumbers are with the slab held still, so by the reduced mass the stretch of a bond to one of its atoms is too low, by up to about half where that atom is much the lighter. Reactants and products are each at their lowest found, and apart, from runs that aren't among those timed here. Atoms count as bonded within 1.22 times the sum of their covalent radii plus 0.1 Å, and hollows of different stacking aren't told apart.", "search": "The learned potential PET-MAD began 18 scans and 40 guesses with the bonds half made, and refined the lowest, which it also tried at 24 other places. Another learned potential climbed from 32 copies of the lowest tops. DFT tried 2 of the lowest paths, and a lower one may exist. Moves between sites and conformers are taken to be faster than the step. One calculator jumped between all these structures, which is the likely cause of any warning on its trajectory's energy.", "known_errors": ["Against 15 barriers of small molecules on Ru, Rh, Ir and NiAl, derived from measurements (three are those of functionals that match molecular beams, one of them RPBE), the mean absolute error was 0.41 eV (46% of the mean size) in rev-vdW-DF2, 0.50 (55%) in r²SCAN+rVV10, 0.35 (39%) in optB88-vdW and 0.16 (18%) in RPBE. On average rev-vdW-DF2 put the 7 from the gas 0.56 eV (77%) too low, the 5 splittings on the surface 0.29 eV (31%) too low and the 3 recombinations 0.28 eV (22%) too high. In rev-vdW-DF2, 29 differences between them of over 0.2 eV (0.87 on average) were 58% off, and 86% had the right sign. So rev-vdW-DF2 missed our pass mark (0.2 eV and 25%, with differences under 50% off and 85% right in sign). RPBE met it. Trends between faces are barely tested. No measured case had a halogen, a precursor or a large ligand, or was on Mo or a silicide.", "A random 162 steps were searched again on PET-MAD alone, about three times as hard and from another seed. In rev-vdW-DF2 its top was over 0.1 eV lower (about 14% of a typical barrier) in 24, and that much higher in 11. Only 10 of the lower ones were converged saddles that lead to the products, and those were at most 0.5 eV lower.", "As a test of the program alone, VASP made r²SCAN+rVV10 single points on the same structures for 1099 steps of smaller fragments without spin. Its barriers differed from our DFT code's by a mean 0.004 eV (0.6% of their mean size), and by at most 0.03."], "outcome": "The top is a saddle that was converged on DFT's forces, with a negative curvature along its mode. DFT relaxations from its two sides gave the structures before and after it. Those could stop at 0.05 eV/Å, so either may be a shelf and no true minimum.", "top_above_the_reactants_eV": {"rev-vdW-DF2": 1.49, "r²SCAN+rVV10": 1.5, "optB88-vdW": 1.61, "RPBE": 1.64, "range": "0.15 eV, 10% of their mean size (0.12 eV without RPBE)"}, "reaction_energy_eV": {"rev-vdW-DF2": 0.96, "r²SCAN+rVV10": 0.94, "optB88-vdW": 1.07, "RPBE": 1.08, "range": "0.14 eV, 14% of their mean size (0.13 eV without RPBE)", "signs": "agree"}, "rates": {"about": "By transition-state theory, at kT/h over the highest in free energy of the top and the two sides, with no tunnelling, diffusion or count of equivalent paths. Where two fragments meet, a constant is per site, and is to be multiplied by both coverages. The adsorbate's atoms vibrate harmonically on a rigid slab, with imaginary modes and those under 50 cm⁻¹ raised to that, which understates the entropy of what is loosely bound.", "°C": [200, 300, 400], "forward": {"rev-vdW-DF2_zero_point_change_to_the_top_eV": -0.12, "rev-vdW-DF2_prefactor_over_the_top_at_300_°C_per_s": "1.4e+13", "log10_rate_constant_per_s": {"rev-vdW-DF2": [-1.6, 1.1, 2.9], "r²SCAN+rVV10": [-1.7, 1.0, 2.9], "optB88-vdW": [-2.8, 0.1, 2.1], "RPBE": [-3.2, -0.2, 1.8], "range": [1.6, 1.3, 1.1], "range_without_RPBE": [1.2, 1.0, 0.8]}}, "backward": {"rev-vdW-DF2_zero_point_change_to_the_top_eV": 0.0, "rev-vdW-DF2_prefactor_over_the_top_at_300_°C_per_s": "3.4e+12", "log10_rate_constant_per_s": {"rev-vdW-DF2": [6.8, 7.8, 8.5], "r²SCAN+rVV10": [6.6, 7.6, 8.3], "optB88-vdW": [6.8, 7.8, 8.5], "RPBE": [6.6, 7.6, 8.3], "range": [0.2, 0.2, 0.2], "range_without_RPBE": [0.2, 0.2, 0.2]}}}, "in_rev-vdW-DF2": {"apart": {"CHCHC*": "C to 2 Ru and 1 Si; C to 1 Ru; C to 1 Ru and 1 Si", "CH*": "C to 2 Ru and 1 Si", "CHC*": "C to 2 Ru and 1 Si; C to 2 Ru"}, "along_the_path": {"before": {"eV_against_the_top_on_the_structures_mesh": -1.37, "parting_C2–C4_Å": 1.43, "bonded": "C to 2 Ru and 1 Si; C to 1 Ru; C to 1 Ru and 1 Si"}, "top": {"eV_against_the_top_on_the_structures_mesh": 0.0, "parting_C2–C4_Å": 2.09, "bonded": "C to 2 Ru and 1 Si (×2); C to 1 Ru"}, "after": {"eV_against_the_top_on_the_structures_mesh": -0.67, "parting_C2–C4_Å": 3.26, "bonded": "C to 2 Ru and 1 Si (×2); C to 2 Ru"}}, "at_the_top": {"bonds_to_the_slab_Å": {"C1–Si(s)": [1.84], "C1–Ru(s)": [2.14, 2.23], "C2–Ru(s)": [2.06], "C4–Si(s)": [1.83], "C4–Ru(s)": [2.13, 2.17]}, "own_bonds_Å": {"C1–C2": 1.34, "C2–H3": 1.09, "C4–H5": 1.09}, "bader_charge_e": -1.98, "bader_charges_e": {"C1": -0.92, "C2": -0.17, "H3": 0.12, "C4": -1.09, "H5": 0.08}, "work_function_eV": {"clean": 5.14, "with_it": 4.64}, "d_band_centre_of_the_bonded_atoms_when_clean_eV": -1.33, "largest_move_of_a_slab_atom_Å": 0.29, "wavenumbers_cm-1": "441i 293 342 427 472 485 517 587 659 677 901 944 1380 3042 3145", "structure_Å": "C1 0.00 0.00 1.15; C2 -0.09 -1.13 1.87; H3 0.10 -1.47 2.88; C4 -1.60 -2.38 1.15; H5 -1.71 -2.73 2.18; Si(s) -1.16 0.84 -0.01; Ru(s) 1.66 0.54 -0.09; Ru(s) 0.09 -1.89 -0.04; Si(s) -2.83 -1.54 0.08; Ru(s) -1.66 -4.14 -0.12"}}, "run_times": ["a search for a fragment's poses with the learned potential PET-MAD (69 atoms): 320 s on 16 vCPUs (AMD EPYC).", "a search for a step's saddles with the learned potential PET-MAD (69 atoms): 392 s on 16 vCPUs (AMD EPYC).", "rev-vdW-DF2 search for a saddle and its ends in our DFT code, with the learned potential PET-MAD choosing the steps (69 atoms): 645 s on 16 vCPUs (Intel Xeon).", "rev-vdW-DF2 relaxation of a slab in our DFT code (64 atoms): 22 s on 16 vCPUs (AMD EPYC).", "rev-vdW-DF2 single point on a slab in our DFT code, with a search for lower electronic states, 3 runs (64 to 69 atoms): 13 to 133 s each on 16 vCPUs (AMD EPYC).", "r²SCAN+rVV10 single point on a slab in our DFT code, with a search for lower electronic states, 2 runs (64 to 69 atoms): 57 to 326 s each on 16 vCPUs (AMD EPYC, Intel Xeon).", "optB88-vdW single point on a slab in our DFT code, with a search for lower electronic states, 2 runs (64 to 69 atoms): 25 to 60 s each on 16 vCPUs (AMD EPYC, Intel Xeon).", "RPBE single point on a slab in our DFT code, with a search for lower electronic states, 2 runs (64 to 69 atoms): 15 to 20 s each on 16 vCPUs (AMD EPYC).", "searches for saddles and their ends with a learned potential, and not DFT (69 atoms): 19 s on one shared H100.", "rev-vdW-DF2 force constants of an adsorbate by finite differences in our DFT code (69 atoms): 365 s on 16 vCPUs (AMD EPYC)."]}